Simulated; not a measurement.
{"formula": "Sr6Mg2P", "space_group": "P2_1/c", "property": "electric field gradients and quadrupole couplings", "method": {"name": "r²SCAN", "program": "dft", "known_error": "In our tests on 74 crystals, none a known magnet or with a U, 83 quadrupole couplings lay typically 10% from the measured ones, but small ones can be far off, and in four salts with nearly degenerate d orbitals Fe's Mössbauer splittings were mostly 1.6 to 3 times too large."}, "notes": ["The gradients are those of the magnetic state, whose order, uneven filling of the orbitals or slight distortion can give a site a gradient or an asymmetry that the structure's symmetry forbids."], "caution": "Some of these results are doubtful; see the notes after them.", "values": {"sites": null}, "structure": {"cell": {"a": 8.037, "b": 8.419, "c": 14.196, "beta": 124.16}, "sites": [["Sr", "4e", 0.1698, 0.0088, 0.2468], ["Sr", "4e", 0.2293, 0.704, 0.0377], ["Sr", "4e", 0.3375, 0.1957, 0.036], ["Mg", "4e", 0.2805, 0.0667, 0.7513], ["P", "2a", 0, 0, 0]], "relaxed_in": "r²SCAN", "starting_structure": "a calculated one from the Alexandria database"}, "ground_state": {"method": "r²SCAN", "program": "dft", "energy_above_hull_meV_per_atom": 76, "magnetic_order": "ferromagnetic", "kind_of_order_is_decided_in_this_method": false}, "notes_on_the_results": {"notes": ["The gradients are for atoms at rest. Vzz is the tensor's principal value of largest size, in 10²¹ V/m², and η its asymmetry. C_Q is the size of eQVzz/h, for ²⁵Mg, which has spin 5/2 and Q = +199 mb (Stone, IAEA, INDC(NDS)-0833, 2021). A site's number counts its element's sites in the structure's order. None is given as a value, since a gradient at Mg didn't settle.", "The gradient at Mg didn't settle, since its Vzz of about +0.30 changes by 0.25 on a coarser mesh of k-points.", "Vzz at other sites: Sr1 −6.51, Sr2 −7.09, Sr3 −6.03, P +0.19. Vzz at P is unsure, since it changes much with the k-points.", "At another element's site that isn't called unsure, a coarser mesh of k-points may change the gradient by up to a quarter, or by 0.04 × 10²¹ V/m² where it is small.", "The remaining notes are on the crystal's structure and ground state.", "The magnetic order is undecided, since a rougher run with opposed spins, which are slight within the atomic spheres, ended near or below parallel spins and wasn't followed up. DFT often gives a metal weak moments that the real one lacks, so this one's may not be real."]}, "run_times": {"this_property": ["r²SCAN single point with electric field gradients, 2 runs (18 atoms, spin-polarised): 14 min (240 k-points) and 38 min (120 k-points) on 16 vCPUs (Intel Xeon)."]}}